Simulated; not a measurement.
{"formula": "CeNi4B", "space_group": "P6/mmm", "property": "relaxed structure and formation energy", "method": {"name": "r²SCAN", "program": "dft", "known_error": "On alloys and other crystals with few anions or none in our tests, it missed measured formation enthalpies by 0.05 eV per atom and volumes by 1.5% on average."}, "notes": ["A learned potential took the relaxation's first steps, and DFT finished it. No distortion of lower symmetry was looked for, except any that an order of spins or orbitals brings, so the crystal may be unstable against one.", "The hull is built from a list of measured and predicted phases of these elements, in the same method. Most of those were relaxed by a learned potential and then loosely by DFT, which in a few left the potential's cell as it was.", "In our tests the cohesive energies of 22 transition metals missed by 0.4 eV per atom on average, and a compound carries its elements' errors in proportion.", "The states at the Fermi level are averaged over about 0.1 eV.", "A label such as Ce1 counts that element's sites, in the structure's order.", "The formation energy is relative to fcc Ce, ferromagnetic fcc Ni and α-rhombohedral B.", "A real form can lie above another if it is made at high pressure or temperature. DFT can also misrank two forms, as r²SCAN puts rutile above anatase, and hcp Co above bcc.", "r²SCAN leaves the 4f electron of trivalent Ce at the Fermi level, which can make an insulator a metal. A partly filled 4f shell has several states in r²SCAN, and a calculation can end in one that is up to 0.1 eV per atom above the lowest.", "The moment on Ce is the spin alone, without the orbital moment, which opposes the spin and is usually larger."], "caution": "Some of these results are doubtful; see the notes after them.", "values": {"formation_energy_eV_per_atom": -0.42, "energy_above_hull_meV_per_atom": 8, "cohesive_energy_eV_per_atom": 5.22, "band_gap_eV": 0.0, "states_at_fermi_level_per_eV_per_atom": 0.78, "unenhanced_sommerfeld_coefficient_mJ_per_K2_per_mol_of_atoms": 1.84, "density_g_per_cm3": 8.64, "volume_Å3_per_atom": 12.35, "magnetic_order": "antiferromagnetic", "kind_of_order_is_decided_in_this_method": false, "net_moment_μB_per_formula_unit": 0.0, "dimensions_of_bonding": 3, "is_polar": false, "nearest_neighbours_Å": {"Ni–B": 2.04, "Ni–Ni": 2.48, "Ce–B": 2.86, "Ce–Ni": 2.86}, "neighbours": {"Ce1": "18 Ni (6 at 2.86 and 12 at 3.20 Å) and 2 Ce at 3.48 Å", "Ce2": "6 B at 2.86 Å, 12 Ni at 2.87 Å and 2 Ce at 3.48 Å", "Ni1": "9 Ni (6 at 2.48 and 3 at 2.86 Å) and 3 Ce at 2.86 Å", "Ni2": "2 B at 2.04 Å (89° apart), 6 Ni at 2.48 Å and 4 Ce (2 at 2.87 and 2 at 3.20 Å) [1 more Ni at 2.91 Å]", "B": "6 Ni at 2.04 Å and 3 Ce at 2.86 Å [BNi₆Ce₃ tricapped trigonal prism]"}, "lowest_mixture_of_other_formulas": [{"formula": "Ce3Ni13B2", "space_group": "P6/mmm", "share_of_atoms": 0.9, "formation_energy_eV_per_atom": -0.376, "structure_is_from": "the Materials Project"}, {"formula": "CeNiB4", "space_group": "I4/mmm", "share_of_atoms": 0.1, "formation_energy_eV_per_atom": -0.613, "structure_is_from": "the Materials Project"}], "energy_above_that_mixture_meV_per_atom": -21}, "structure": {"cell": {"a": 4.957, "c": 6.965}, "sites": [["Ce", "1a", 0, 0, 0], ["Ce", "1b", 0, 0, 0.5], ["Ni", "2c", "1/3", "2/3", 0], ["Ni", "6i", 0.5, 0, 0.2913], ["B", "2d", "1/3", "2/3", 0.5]], "relaxed_in": "r²SCAN", "before_relaxation": {"source": "a calculated one from the Materials Project", "space_group": "P6/mmm", "cell": {"a": 4.951, "c": 6.978}, "sites": [["Ce", "1a", 0, 0, 0], ["Ce", "1b", 0, 0, 0.5], ["Ni", "2c", "1/3", "2/3", 0], ["Ni", "6i", 0.5, 0, 0.291], ["B", "2d", "1/3", "2/3", 0.5]]}}, "measured": ["Measurements find no magnetic order, by magnetic susceptibility and magnetisation (Hong et al., IEEE Transactions on Magnetics, 1994)."], "notes_on_the_results": {"notes": ["The crystal lies 8 meV per atom above another structure of this formula, one built by analogy with a form of NdNi₄B, in space group Imma. That structure has a formation energy of −0.428 eV per atom and 12.3 Å³ per atom, and is listed with 36 atoms in its primitive cell. On its own mesh of k-points, that structure's gap is zero in r²SCAN.", "The relaxed crystal is itself among the listed phases, one from the Materials Project, and the Materials Project or the COD lists a sample in its space group.", "The magnetic order is undecided, since the lowest states are too close to rank with confidence. DFT often gives a metal weak moments that the real one lacks, so this one's may not be real."]}, "run_times": {"relaxation_and_ground_state": ["r²SCAN single point, 5 runs (12 atoms): from 28 s (384 k-points, light settings) to 3.6 min (100 k-points, spin-polarised) on 4 vCPUs (AMD EPYC), summing to 8.2 min.", "r²SCAN single point, 7 runs (spin-polarised): from 28 s (24 atoms, 192 k-points, light settings) to 3.0 min (12 atoms, 700 k-points) on 16 vCPUs (AMD EPYC), summing to 9.2 min.", "r²SCAN relaxation, 2 runs (12 atoms, 384 k-points, spin-polarised, 5 steps): 2.5 to 3.0 min each on 16 vCPUs (AMD EPYC).", "r²SCAN single point with band energies (24 atoms, 400 k-points, bands at 87 k-points, spin-polarised): 2.0 min on 16 vCPUs (AMD EPYC).", "Together these used 5.0 vCPU-hours."]}}